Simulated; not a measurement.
{"formula": "K3P6N11", "space_group": "P4_132", "property": "Bader charges", "method": {"name": "r²SCAN, with Bader's analysis of the density", "program": "our DFT code", "known_error": "In our tests on over 100 crystals, our DFT code's and VASP's mean charges of an element differed by 0.01 e in the median, and by about 0.3 e at most, in perchlorates, where our DFT code's match a calculation with all the electrons."}, "notes": ["A Bader charge is not an oxidation state: in a salt it's usually smaller, and in an alloy it also counts how the atoms share the space.", "Our own script averages the atoms' charges, and gives any maximum of the density on a bond between two like atoms of a non-metal or metalloid to those atoms.", "The remaining notes are on the crystal's structure and ground state.", "The gap in r²SCAN is typically 20 to 30% too narrow, by our tests."], "values": {"mean_charges_e": {"K": 0.87, "P": 3.63, "N": -2.22}, "mean_basin_volumes_Å3": {"K": 21.7, "P": 3.4, "N": 17.6}}, "structure": {"cell": {"a": 10.409}, "sites": [["K", "4a", 0.375, 0.375, 0.375], ["K", "8c", 0.7506, 0.7506, 0.7506], ["P", "24e", 0.0334, 0.8221, 0.5516], ["N", "8c", 0.2037, 0.2037, 0.2037], ["N", "12d", 0.125, 0.1976, 0.4476], ["N", "24e", 0.0139, 0.3556, 0.2791]], "relaxed_in": "r²SCAN", "starting_structure": "a calculated one from the Materials Project"}, "ground_state": {"method": "r²SCAN", "program": "our DFT code", "energy_above_hull_meV_per_atom": 0, "magnetic_order": "none"}, "run_times": {"this_property": ["Our DFT code, r²SCAN single point with Bader charges (80 atoms, 32 k-points): 74 s on 16 vCPUs (AMD EPYC)."]}}